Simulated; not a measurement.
{"material": "Si/Ge on Si₀.₇₅Ge₀.₂₅(001)", "family": "junctions of silicon, germanium and tin", "design": {"substrate": "Si0.75Ge0.25", "face": "001", "first": "Si", "second": "Ge"}, "junction": "Si/Ge on Si₀.₇₅Ge₀.₂₅(001)", "substrate": "Si0.75Ge0.25", "face": "001", "method": "VASP. Each layer is strained to the substrate's lattice and relaxed in r²SCAN+rVV10. Its band edges are HSE06's, plus the shift that spin–orbit coupling gives the valence edge in r²SCAN. A superlattice of the two, relaxed in r²SCAN, lines them up. An alloy's conduction edge is the centre of its lowest unfolded valley.", "check_against_measurements": {"summary": "Against 19 measured junctions on (001), the barrier for holes missed by 0.10 eV on average, which passed narrowly. Most were measured by only one laboratory each, 17 have pure silicon as one side, and only three differ in tin, by up to 10%. The four barriers for electrons all join silicon to alloys with at most 35% germanium, so those in germanium-rich or tin alloys are unchecked, as are junctions of germanium with its tin alloys, the (110) face and the gaps.", "properties": {"barrier for holes": {"bar": "met", "least_change_taken_as_resolved": "0.2 eV"}, "barrier for electrons": {"bar": "missed, with only four measured junctions against the six needed, though those were 0.05 eV off on average", "least_change_taken_as_resolved": "0.2 eV"}}}, "limits": "The atoms are at rest and the interfaces abrupt. Each layer is taken as coherent and uniform, whether or not it could be grown so. This method's gaps are mostly too small, by up to about 0.3 eV in cubic III–V compounds, 0.5 in cubic II–VI ones and 0.9 in ZnO, so it can close a narrow gap that is really open.", "definition": "A barrier is the step in energy that a carrier meets in passing from the first layer into the second, as the mean of the superlattice's two interfaces. For electrons it is the second layer's conduction edge less the first's, and for holes the first layer's valence edge less the second's.", "barriers_eV": {"HSE06": {"electrons": 0.548, "holes": -0.831}, "HSE06 with spin–orbit coupling": {"electrons": 0.548, "holes": -0.926}}, "alignment_as_calculated": "of type II, with electrons in the first layer and holes in the second, whose edges lie 0.04 eV apart (within the method's error of touching)", "first_layer": {"material": "Si", "cell": "four atoms", "unstrained_a_by_Vegards_law_A": 5.432, "mean_strain_in_plane_percent": 0.99, "strain_along_growth_axis_percent": -0.77, "mean_tensile_stress_in_plane_GPa": 1.8, "mean_bond_lengths_A": {"Si–Si": 2.362}, "band_gap_eV": {"HSE06": 0.964, "HSE06 with spin–orbit coupling": 0.961}, "HSE06_valleys_above_conduction_edge_eV": {"Δ": [0.16, 0.16, 0.0], "X": [0.31, 0.31, 0.16], "L": [1.12, 1.12, 1.12, 1.12], "Γ": [2.22]}, "r2SCAN_splitting_of_top_two_valence_bands_eV": 0.117, "structure_before_relaxing": {"cell_A": [[3.879, 0.0, 0.0], [0.0, 3.879, 0.0], [0.0, 0.0, 5.382]], "symbols": ["Si", "Si", "Si", "Si"], "positions_A": [[0.0, 0.0, 0.673], [1.94, 0.0, 2.018], [1.94, 1.94, 3.364], [0.0, 1.94, 4.709]]}, "structure_after_relaxing": {"cell_A": [[3.879, 0.0, 0.0], [0.0, 3.879, 0.0], [0.0, 0.0, 5.39]], "symbols": ["Si", "Si", "Si", "Si"], "positions_A": [[-0.0, 0.0, 0.674], [1.94, -0.0, 2.021], [1.94, 1.94, 3.369], [0.0, 1.94, 4.716]]}}, "second_layer": {"material": "Ge", "cell": "four atoms", "unstrained_a_by_Vegards_law_A": 5.65, "mean_strain_in_plane_percent": -2.9, "strain_along_growth_axis_percent": 2.15, "mean_tensile_stress_in_plane_GPa": -4.7, "mean_bond_lengths_A": {"Ge–Ge": 2.417}, "band_gap_eV": {"HSE06": 0.681, "HSE06 with spin–orbit coupling": 0.583}, "HSE06_valleys_above_conduction_edge_eV": {"Δ": [-0.0, -0.0, 0.51], "L": [0.06, 0.06, 0.06, 0.06], "X": [0.22, 0.22, 0.67], "Γ": [0.43]}, "r2SCAN_splitting_of_top_two_valence_bands_eV": 0.148, "structure_before_relaxing": {"cell_A": [[3.879, 0.0, 0.0], [0.0, 3.879, 0.0], [0.0, 0.0, 5.809]], "symbols": ["Ge", "Ge", "Ge", "Ge"], "positions_A": [[0.0, 0.0, 0.726], [1.94, 0.0, 2.178], [1.94, 1.94, 3.63], [0.0, 1.94, 5.083]]}, "structure_after_relaxing": {"cell_A": [[3.879, 0.0, 0.0], [0.0, 3.879, 0.0], [0.0, 0.0, 5.771]], "symbols": ["Ge", "Ge", "Ge", "Ge"], "positions_A": [[-0.0, -0.0, 0.721], [1.94, 0.0, 2.164], [1.94, 1.94, 3.607], [0.0, 1.94, 5.05]]}}, "superlattice_before_relaxing": {"cell_A": [[3.879, 0.0, 0.0], [0.0, 3.879, 0.0], [0.0, 0.0, 33.484]], "symbols": ["Si", "Si", "Si", "Si", "Si", "Si", "Si", "Si", "Si", "Si", "Si", "Si", "Ge", "Ge", "Ge", "Ge", "Ge", "Ge", "Ge", "Ge", "Ge", "Ge", "Ge", "Ge"], "positions_A": [[0.0, 0.0, 0.674], [1.94, 0.0, 2.021], [1.94, 1.94, 3.369], [0.0, 1.94, 4.716], [0.0, 0.0, 6.064], [1.94, 0.0, 7.411], [1.94, 1.94, 8.759], [0.0, 1.94, 10.106], [0.0, 0.0, 11.454], [1.94, 0.0, 12.801], [1.94, 1.94, 14.149], [0.0, 1.94, 15.497], [0.0, 0.0, 16.892], [1.94, 0.0, 18.335], [1.94, 1.94, 19.777], [0.0, 1.94, 21.22], [0.0, 0.0, 22.663], [1.94, 0.0, 24.106], [1.94, 1.94, 25.549], [0.0, 1.94, 26.992], [0.0, 0.0, 28.435], [1.94, 0.0, 29.877], [1.94, 1.94, 31.32], [0.0, 1.94, 32.763]]}, "superlattice_after_relaxing": {"cell_A": [[3.879, 0.0, 0.0], [0.0, 3.879, 0.0], [0.0, 0.0, 33.484]], "symbols": ["Si", "Si", "Si", "Si", "Si", "Si", "Si", "Si", "Si", "Si", "Si", "Si", "Ge", "Ge", "Ge", "Ge", "Ge", "Ge", "Ge", "Ge", "Ge", "Ge", "Ge", "Ge"], "positions_A": [[-0.0, -0.0, 0.686], [1.94, -0.0, 2.026], [1.94, 1.94, 3.373], [-0.0, 1.94, 4.719], [-0.0, -0.0, 6.066], [1.94, -0.0, 7.412], [1.94, 1.94, 8.759], [-0.0, 1.94, 10.105], [0.0, 0.0, 11.451], [1.94, 0.0, 12.798], [1.94, 1.94, 14.144], [0.0, 1.94, 15.484], [0.0, 0.0, 16.874], [1.94, 0.0, 18.324], [1.94, 1.94, 19.768], [0.0, 1.94, 21.213], [-0.0, -0.0, 22.659], [1.94, -0.0, 24.105], [1.94, 1.94, 25.551], [-0.0, 1.94, 26.996], [-0.0, -0.0, 28.441], [1.94, -0.0, 29.886], [1.94, 1.94, 31.33], [-0.0, 1.94, 32.781]]}, "run_times": ["r²SCAN+rVV10 relaxation of a strained layer in VASP, 2 runs (4 atoms): 111 to 169 s each on 16 vCPUs (AMD EPYC, Intel Xeon).", "r²SCAN and HSE06 levels of a strained layer in VASP, 2 runs (4 atoms): 34 to 178 s each on 16 vCPUs (AMD EPYC, Intel Xeon).", "r²SCAN levels of a strained layer, without and with spin–orbit coupling, in VASP, 2 runs (4 atoms): 35 to 91 s each on 16 vCPUs (Intel Xeon).", "r²SCAN relaxation of the superlattice in VASP (24 atoms): 290 s on 16 vCPUs (AMD EPYC)."]}